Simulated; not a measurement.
{"film": "amorphous In–Ga–Zn oxide (In:Ga:Zn = 1:3:2)", "defect": "one added H", "method": "Plane-wave PAW DFT in VASP 6.6.1, with the potentials In_d, Ga_d_GW, Zn, O and H, at 450 eV, in a periodic amorphous cell of about 72 metal atoms, made self-consistent at the one k-point (¼, ¼, ¼). Each run begins with a rough one in PBEsol, which in a charged cell gives a BRMIX warning, as it starts from neutral atoms. Every run is a single point at a structure that r²SCAN relaxed in our DFT code, in a cell that a learned potential had quenched. A defect's structure is a minimum from a search about one site. It needn't be the lowest there, nor its charge the stable one. The cell has one defect for about 100 O, and a uniform background cancels any charge. Its O are matched to the perfect film's by the least movement, which also names any vacant site, and a distance from the defect is from the nearest of that site and its H. r²SCAN and LAK are meta-GGAs, and HSE06 is a screened hybrid. A shift is a core electron's binding energy, as XPS sees it, less its element's mean in the perfect cell. An initial-state shift has no hole, and is that of the depth of r²SCAN's 1s level, for the metals too. A shift with the hole comes from the cost in total energy of taking an electron from one atom's O 1s, In 3d, Ga 2p or Zn 2p shell and out of the cell, while the valence electrons relax, without spin, and the atoms and the other core electrons are held. That cost less the 1s level's depth is set against its mean over eight O, or two atoms of that metal, drawn at random from the perfect cell, and the difference is added to the initial-state shift. A defect's cell is aligned with the perfect one on the levels of the half of the atoms that lie furthest from the defect. The atoms described are any hydroxyl's O, the nearest metal to any H on metal and, where electrons are trapped, the nearby metal or pair of metals whose spheres gain most s electrons in r²SCAN. Beside an H, those must also match the metals that hold the electrons in our DFT code. If that leaves no O or no metal, the most changed one is added, which is that within 4 Å whose 1s level the defect moves most, up or down. In, Ga and Zn count as bonded to O within 2.65, 2.35 and 2.5 Å, and to H within 2.45, 2.2 and 2.25, and H to O within 1.3.", "film's_making": "The film is modelled by 8 cubic, periodic and stoichiometric cells of 168 atoms, with no surface and no hydrogen of their own. A learned potential cooled each from a melt, at 10 K/ps from 1,900 to 700 K, at no pressure. r²SCAN relaxed the cells to zero pressure, though a cube keeps a shear stress of about 1 GPa, and aged them: it put a vacancy (neutral, and +2) or a proton at each O, or a hydride beside each metal atom, relaxed, undid that and relaxed again, and kept any form that was over 0.04 eV lower with no O–O or metal–metal bond. A wider search can still find lower ones. A sputtered or ALD film isn't made so, and its structure may differ.", "known_errors": "An initial-state shift can have the wrong sign beside a defect: in our first 450 or so defects, r²SCAN's hole added 0.4 to 1.0 eV at a hydroxyl, and took 0.3 to 1.0 eV from a metal with trapped electrons, 0.2 ± 0.1 from a hydride's metal and 0.1 ± 0.2 from an O beside a vacancy. Beside a charged defect that was alone, with no free carriers, the shifts would be roughly 0.2 eV higher for each positive charge and lower for each negative one, which can be 100% of them, and that isn't added. The few drawn atoms leave the zero of the shifts with a hole unsure by about 0.04 eV, or 8% of a shift of 0.5 eV. In five defects' cells, a cutoff of 600 eV or four k-points moved r²SCAN's shifts by at most 0.01 eV, or 2% of their mean size. Between gases, such shifts were within about 5% of those of PySCF with all electrons, though each metal had only two or three gases. No larger cell was tried, and no second code has repeated a film.", "lab_check": "Against hydroxyls' measured O 1s shifts in eight crystalline hydroxides and oxyhydroxides, r²SCAN's were 14% (0.16 eV) off on average, mostly too small, which passes our bar of 25%. LAK's and HSE06's were 12% off. In amorphous InGaZnO₄, ZnGa₂O₄ and ZnAl₂O₄, seven separations of O 1s from a metal's line, less the same in that metal's own oxide, were 92% (0.23 eV) off in r²SCAN, which misses that bar, though the sources themselves scatter by 0.1 to 0.3 eV. The shifts of metal–metal bonds in GaSe and InSe had the right sign and were 33% too small, but are too few for a test. No shift at a vacancy or a hydride was checked.", "series": "XPS shifts: added H atoms in amorphous In–Ga–Zn oxide (In:Ga:Zn = 1:3:2)", "cell": {"name": "cell 5, site 98", "atoms_with_no_defect": "In12 Ga36 Zn24 O96", "side_Å": 12.89, "film's_density_g/cm³": 5.48}, "charge": "−1", "hydrogen_is": "a hydroxyl", "atoms_within_4_Å_of_the_defect_or_described_below,_by_their_numbers_in_this_cell,_xyz_in_Å": "H 168: 0.00 0.00 0.00; O 151: -0.80 -0.38 -0.40; O 98: -0.34 2.07 0.62; Zn 62: -2.20 0.46 0.74; Zn 54: -0.47 -2.35 -0.62; O 155: 1.43 -2.11 -0.78; O 119: -1.34 -0.23 2.39; O 147: 2.21 0.73 -1.61; Zn 60: -0.14 1.45 2.43; In 5: 0.93 2.49 -1.03; Ga 47: -1.20 0.31 -2.65; Ga 21: 1.89 -0.97 -2.30; Ga 25: -0.47 -1.88 2.46; O 159: -0.51 1.99 -2.42; O 109: 0.19 -0.91 -3.08; O 142: 1.38 -1.75 2.33; O 153: 1.73 1.04 2.64; O 88: -0.86 -3.12 1.15; Ga 41: 2.26 -2.50 0.80; O 115: -2.93 2.24 0.86; In 7: -3.21 -1.03 -1.78; Ga 20: -1.51 3.52 0.44; O 138: -1.48 -3.02 -2.04", "about_this_form": ["Its H is bonded as at charge +1, and metals nearby trap the two further electrons. Except in Ga-rich films with no In, such forms nearly always lie over their site's form at +1 in HSE06, even with the Fermi level at the conduction edge."], "atoms": [{"line": "O 1s of atom 151", "is": "a hydroxyl's O", "neighbours_(and_how_many_O_each_metal_has)": "Zn at 1.99 Å (5 O), Zn at 2.01 Å (4 O); H at 0.969 Å", "from_the_defect_Å": 0.97, "in_the_perfect_film": "Ga at 1.88 Å (4 O), Zn at 1.96 Å (5 O), In at 2.07 Å (5 O), Zn at 2.18 Å (4 O)", "moved_from_there_Å": 1.05, "initial-state_shift_in_r²SCAN_eV": 0.32, "of_which_the_change_from_the_perfect_film_eV": -0.38, "shift_with_the_hole_eV": {"r²SCAN": 0.85, "LAK": 0.93, "HSE06": 0.83}}, {"line": "In 3d of atom 7", "is": "a metal with a share of the trapped electrons", "neighbours": "O at 2.08, 2.15, 2.24 and 2.64 Å; nearest metal Ga at 2.57 Å", "from_the_defect_Å": 3.81, "in_the_perfect_film": "O at 2.05, 2.07, 2.09, 2.12 and 2.25 Å; nearest metal Zn at 3.00 Å", "moved_from_there_Å": 0.42, "s_electrons_gained_in_r²SCAN": 0.18, "initial-state_shift_in_r²SCAN_eV": 0.18, "of_which_the_change_from_the_perfect_film_eV": -0.15, "shift_with_the_hole_eV": {"r²SCAN": -0.24, "LAK": -0.26, "HSE06": -0.28}}, {"line": "Ga 2p of atom 47", "is": "a metal with a share of the trapped electrons", "neighbours": "O at 1.83, 1.90 and 1.99 Å; nearest metal In at 2.57 Å", "from_the_defect_Å": 2.92, "in_the_perfect_film": "O at 1.80, 1.84, 1.85 and 1.88 Å; nearest metal In at 3.01 Å", "moved_from_there_Å": 0.33, "s_electrons_gained_in_r²SCAN": 0.05, "initial-state_shift_in_r²SCAN_eV": -0.03, "of_which_the_change_from_the_perfect_film_eV": -0.12, "shift_with_the_hole_eV": {"r²SCAN": -0.54, "LAK": -0.57, "HSE06": -0.58}}], "other_atoms_within_4_Å": {"columns": "the atom (and its neighbours), its distance from the defect in Å, its initial-state shift in r²SCAN, and the change in that from the perfect film, in eV", "rows": ["O 98 (InGaZn2) 2.18 -0.80 -0.38", "Zn 62 (5 O) 2.36 0.01 0.20", "Zn 54 (4 O) 2.47 -0.30 -0.55", "O 155 (Ga2Zn) 2.67 -0.28 -0.25", "O 119 (InGaZn2) 2.75 -0.10 0.09", "O 147 (In2Ga) 2.83 -0.15 -0.01", "Zn 60 (4 O) 2.84 -0.23 0.00", "In 5 (5 O) 2.85 -0.39 0.02", "Ga 21 (5 O) 3.13 -0.05 -0.03", "Ga 25 (4 O) 3.13 0.12 0.06", "O 159 (In2Ga) 3.17 -0.50 -0.14", "O 109 (InGa2) 3.22 -0.19 -0.40", "O 142 (Ga3) 3.23 0.34 0.01", "O 153 (GaZn2) 3.32 -0.72 -0.01", "O 88 (Ga2Zn) 3.44 0.27 -0.08", "Ga 41 (4 O) 3.47 -0.18 -0.03", "O 115 (Ga2Zn) 3.79 -0.42 0.02", "Ga 20 (5 O) 3.86 -0.68 -0.09", "O 138 (In3Zn) 3.94 -0.45 -0.56"]}, "initial-state_shifts_in_r²SCAN_of_the_cell's_95_O_other_than_a_hydroxyl's": {"mean_change_from_the_perfect_film_of_the_11_within_4_Å_eV": -0.15, "greatest_eV": {"here": 1.07, "at_the_same_sites_in_the_perfect_film": 1.03}, "number_over_+0.8_eV": {"here": 2, "at_the_same_sites_in_the_perfect_film": 2}}, "rough_addition_to_the_shifts_beside_the_defect_if_it_were_alone,_with_no_background_or_free_carriers,_as_a_point_charge_in_the_film's_calculated_static_permittivity_eV": -0.23, "mean_seconds_for_one_hole_on_16_vCPUs,_with_the_last_two_starting_from_r²SCAN's_orbitals": {"the start in PBEsol": 248, "r²SCAN": 410, "LAK": 429, "HSE06": 2590}, "run_times": ["r²SCAN ground state, with core levels and field gradients, in VASP, 2 runs (168 to 169 atoms): 504 to 541 s each on 16 vCPUs (Intel Xeon).", "single points with a core hole in r²SCAN, then LAK, then HSE06, in VASP, 3 runs (169 atoms): 3,407 to 3,936 s each on 16 vCPUs (AMD EPYC, Intel Xeon).", "LAK ground state, with core levels and field gradients, in VASP (169 atoms): 852 s on 16 vCPUs (Intel Xeon).", "HSE06 ground state, with core levels and field gradients, in VASP (169 atoms): 2,894 s on 16 vCPUs (AMD EPYC)."]}